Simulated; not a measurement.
{"formula": "SrAg2Ga", "space_group": "P6_3/mmc", "property": "Bader charges", "method": {"name": "r²SCAN, with Bader's analysis of the density", "program": "our DFT code", "known_error": "In our tests on over 100 crystals, our DFT code's and VASP's mean charges of an element differed by 0.01 e in the median, and by about 0.3 e at most, in perchlorates, where our DFT code's match a calculation with all the electrons."}, "notes": ["A Bader charge is not an oxidation state: in a salt it's usually smaller, and in an alloy it also counts how the atoms share the space.", "Our own script averages the atoms' charges, and gives any maximum of the density on a bond between two like atoms of a non-metal or metalloid to those atoms.", "Electrons between the atoms, as in an electride, count as an atom's unless the density has a maximum there."], "caution": "The crystal's structure or ground state is in some doubt; see the notes after the results.", "values": {"mean_charges_e": {"Sr": 1.41, "Ag": -0.64, "Ga": -0.14}, "mean_basin_volumes_Å3": {"Sr": 21.4, "Ag": 26.0, "Ga": 23.8}}, "structure": {"cell": {"a": 4.57, "c": 10.75}, "sites": [["Sr", "2c", "1/3", "2/3", 0.25], ["Ag", "4f", "1/3", "2/3", 0.5511], ["Ga", "2a", 0, 0, 0]], "relaxed_in": "r²SCAN", "starting_structure": "a guess, made by putting other elements into a known structure and scaling its cell"}, "ground_state": {"method": "r²SCAN", "program": "our DFT code", "energy_above_hull_meV_per_atom": 86, "magnetic_order": "none"}, "notes_on_the_results": {"notes": ["The remaining notes are on the crystal's structure and ground state.", "The crystal's relaxation moved far from the starting structure.", "Another structure of this formula, one from Alexandria in space group Pnma, lies 37 meV per atom below the crystal."]}, "run_times": {"this_property": ["Our DFT code, r²SCAN single point with Bader charges (8 atoms, 605 k-points): 19 s on 4 vCPUs (Intel Xeon)."]}}